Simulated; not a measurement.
{"formula": "NaH5P2O6", "space_group": "Cc", "property": "refractive index and optical absorption", "method": {"name": "r²SCAN by independent particles, moved to HSE06's gap, without excitons, local fields, phonons or spin–orbit coupling", "program": "dft", "known_error": "In our tests on 54 crystals with direct gaps over 1.2 eV, it missed the refractive index measured below the gap by 3% on average, while Abbe numbers were about a quarter too high, and absorption near the edge was often only half the measured."}, "notes": ["The onsets share the error of HSE06's gap. In our tests on 19 crystals other than halides to which it gave over 6 eV, HSE06 missed the measured gap, mostly an edge of absorption, by 0.65 eV on average, and was usually too narrow.", "The remaining notes are on the crystal's structure and ground state.", "The gap in r²SCAN is typically 20 to 30% too narrow, by our tests."], "structure": {"cell": {"a": 10.233, "b": 5.887, "c": 9.473, "beta": 90.87}, "sites": [["Na", "4a", 0, 0.0253, 0], ["H", "4a", 0.0168, 0.33, 0.7182], ["H", "4a", 0.1657, 0.5068, 0.9435], ["H", "4a", 0.1743, 0.1444, 0.2662], ["H", "4a", 0.3325, 0.0121, 0.0474], ["H", "4a", 0.3427, 0.3218, 0.7622], ["P", "4a", 0.1728, 0.503, 0.0905], ["P", "4a", 0.3373, -0.0054, 0.401], ["O", "4a", 0.0687, 0.3092, 0.6288], ["O", "4a", 0.1309, 0.2715, 0.1417], ["O", "4a", 0.1928, 0.0428, 0.3543], ["O", "4a", 0.3091, 0.4213, 0.6335], ["O", "4a", 0.3735, 0.2534, 0.8613], ["O", "4a", 0.4321, 0.1703, 0.352]], "relaxed_in": "r²SCAN", "starting_structure": "a calculated one from the Materials Project"}, "values": {"refractive_index_at_long_wavelengths": 1.54, "electronic_permittivity": 2.38, "refractive_index_at_589_nm": 1.55, "refractive_index_at_589_nm_by_polarisation": {"at 3° from a": 1.55, "along b": 1.55, "nearly perpendicular to the ab plane": 1.56}, "birefringence_at_long_wavelengths": 0.013, "birefringence_at_589_nm": 0.014, "abbe_number": 74, "onset_of_direct_absorption_at_1_per_μm_eV": 8.12, "onset_above_band_gap_eV": 0.03, "onset_of_direct_absorption_at_10_per_μm_eV": 8.76, "direct_absorption_at_589_nm_per_μm": 0, "efficiency_of_an_ideal_solar_cell_0.5_μm_thick_by_direct_absorption_percent": 0.0}, "ground_state": {"method": "r²SCAN", "program": "dft", "energy_above_hull_meV_per_atom": 7, "magnetic_order": "none"}, "notes_on_the_results": {"notes": ["Every transition is moved up by 1.17 eV, which makes the least direct gap 8.10 eV, as in HSE06. That is also its band gap.", "The transition across r²SCAN's least direct gap, at Γ, is allowed: its Kane energy 2|p|²/m is 1.22 eV, as a mean over polarisations.", "Some polarisation reaches 1 per μm at 8.10 eV, and at 8.47 eV all of them do, a spread of 0.38 eV. The first polarisation lies along c and the last along b, 90° apart.", "Up to 15 eV, the mean ε₂, smoothed by 0.1 eV, has peaks of 3.1 at 10.6 eV and 2.6 at 12.8 eV."]}, "run_times": {"this_property": ["HSE06 single point with band energies (28 atoms, 24 k-points, bands at 3 k-points): 14 s on 16 vCPUs (AMD EPYC).", "r²SCAN single point with independent-particle optics (28 atoms, 64 k-points, 138 bands, k·p interpolation between the k-points): 2.4 min on 4 vCPUs (Intel Xeon).", "r²SCAN single point with independent-particle optics (28 atoms, 64 k-points, 1 k-point for the optics, 54 empty bands): 64 s on 4 vCPUs (Intel Xeon).", "Together these used 18 vCPU-minutes."]}}